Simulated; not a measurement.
{"formula": "Sr2VO4", "space_group": "P2_1/c", "property": "orbital make-up of the electronic states", "method": {"name": "r²SCAN+U (U = 1 eV on V), with Löwdin's projections of the states", "program": "our DFT code", "known_error": "In our tests on eleven compounds of Cr to Ni, VASP's U, which acts on other orbitals than our DFT code's, gave the d states 1 to 9 points more of the valence edge, in one made the lowest empty state another band's, and moved the d states' centre up by up to 0.4 eV and the anion's p down by up to 0.6 in the five where those were compared, while another choice of orbitals often changes a share by 10 to 60% of itself."}, "notes": ["Our DFT code projects the states on free atoms' orbitals, made orthogonal by Löwdin's method, and our own script averages over energy, so counts and shares are approximate.", "A shell's centre is the mean energy of the middle 80% of its filled states, over all its element's atoms, and its marks are the means around their 10% and 90% points. Its count includes its share of the bonds, so a formally empty shell has one too.", "What a shell has below the lowest energy that is counted, as in the 2s bands of N, O and F, is left out, so its count can be short.", "Energies are from the valence-band top, and states are counted down to −12 eV. A shell may have gaps between its marks, so its centre is a mean and needn't be a level. Weight in a distant band can pull a mark far out, and the centre too.", "The U lowers the filled states of the shell that it acts on and raises the empty ones, so these figures depend on its size.", "The shares of the highest filled and the lowest empty state are means over any states that are degenerate with them. Those within 0.3 eV can differ, since a flatter band nearby can outweigh that state.", "The rest of the states lies in shells that aren't named, such as most elements' outer s, or in no orbital, as between the atoms. Most metals' empty p shells aren't projected on, so their neighbours' counts and shares take in part of that weight.", "The empty d shell of Sr is projected on for the shares, and not for the counts.", "The d shell of Sr is wide enough to take in part of the neighbours' states, so its weight in the filled states can be too high.", "The remaining notes are on the crystal's structure and ground state.", "r²SCAN+U can choose the wrong magnetic order, or give one to a crystal that really has none.", "A U can give moments to a compound with one d electron that really has none, as it does the metal SrVO₃, and VO₂, whose ions really pair."], "caution": "The crystal's structure or ground state is in some doubt; see the notes after the results.", "structure": {"cell": {"a": 5.978, "b": 7.307, "c": 10.887, "beta": 116.88}, "sites": [["Sr", "4e", 0.012, 0.0061, 0.2996], ["Sr", "4e", 0.2965, 0.6536, 0.568], ["V", "4e", 0.3513, 0.218, 0.5835], ["O", "4e", 0.1404, 0.1641, 0.1332], ["O", "4e", 0.2694, 0.5148, 0.0719], ["O", "4e", 0.2783, 0.1619, 0.9249], ["O", "4e", 0.3159, 0.7398, 0.814]], "relaxed_in": "r²SCAN+U (U = 1 eV on V)", "starting_structure": "a guess, made by putting other elements into another crystal's structure, and relaxing or resizing it with learned potentials"}, "values": {"filled_shells": {"V 3d": {"electrons_per_atom": 3.1, "centre_eV": -4.4, "lower_mark_eV": -5.7, "upper_mark_eV": -0.1}, "O 2p": {"electrons_per_atom": 5.1, "centre_eV": -4.39, "lower_mark_eV": -5.5, "upper_mark_eV": -3.2}}, "shares_within_0.3_eV_of_the_valence_band_top_percent": {"V 3d": 63, "O 2p": 30, "Sr 4d": 5, "the rest": 3}, "shares_within_0.3_eV_of_the_conduction_band_bottom_percent": {"V 3d": 71, "O 2p": 20, "Sr 4d": 6, "the rest": 3}, "shares_of_the_highest_filled_state_percent": {"V 3d": 62, "O 2p": 32, "Sr 4d": 3, "the rest": 3}, "shares_of_the_lowest_empty_state_percent": {"V 3d": 72, "O 2p": 18, "Sr 4d": 7, "the rest": 3}}, "ground_state": {"method": "r²SCAN+U", "program": "our DFT code", "energy_above_hull_meV_per_atom": 20, "magnetic_order": "antiferromagnetic", "kind_of_order_is_decided_in_this_method": false}, "notes_on_the_results": {"notes": ["The remaining notes are on the crystal's structure and ground state.", "Another structure of this formula, a measured one (COD 1008477) in space group I4/mmm, lies 20 meV per atom below the crystal.", "The magnetic order is undecided, since the lowest states are too close to rank with confidence.", "The gap depends on the order: in r²SCAN+U and on the same k-points, another state, with a net moment of 1.0 μB per formula unit, has a gap that is 0.17 eV narrower.", "The electrons with a U may settle in several states, and this is the lowest that a search found in this cell."]}, "run_times": {"this_property": ["Our DFT code, r²SCAN+U single point with density of states, 2 runs (28 atoms, 60 k-points, 480-point k-mesh for the density of states, spin-polarised): 6.8 to 9.2 min each on 16 vCPUs (AMD EPYC).", "Of these, the runs added for the analysis of the shells (methods run: r²SCAN+U) used 1.8 vCPU-hours.", "Of these, the runs added for the analysis of the band edges (methods run: r²SCAN+U) used 2.5 vCPU-hours.", "A calculation may also rest on runs that weren't added for it."]}}